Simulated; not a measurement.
{"material": "P4/mmm TiAl(110) on Cmcm HfSi₂(010)", "family": "joints between two conductors", "design": {"substrate": "HfSi2", "film": "TiAl", "fit": 1}, "method": "One abrupt interface between two stoichiometric slabs in vacuum, at 0 K, with the film strained to the substrate. Each crystal was relaxed beforehand in r²SCAN+rVV10 in VASP. The learned potential PET-MAD ranked its faces and endings, and with D3 chose the arrangement, and but for a ferromagnet set the film's thinning and inner displacements and each slab's far face, which DFT holds as they are. r²SCAN+rVV10 in our DFT code (PAW, 480 eV, dipole correction) relaxed up to 6 Å on each side of the interface, and the same atoms of each slab alone, for up to three pairs of endings. The values are those of the pair with the highest work of separation less what its two cuts cost in the potential.", "check_against_measurements": {"summary": "The works were compared with published values for 30 pairs. The 6 pairs of solid elements, whose values rest on estimated surface energies, were 0.27 J/m² off (root mean square), but the 24 of a metal on a carbide, nitride or boride, mostly measured as liquid drops and then raised by 28% (the median by which the solid metals' calculated surface energies exceed their liquids' measured surface tensions), were 1.3 J/m² too high on average, and their differences hardly beat predicting none (1.15 against 1.26 J/m²). The work functions of 41 faces, nearly all of elements, were 0.31 eV off, and 0.11 eV too low on average. Works between other compounds, and the distance, are unchecked. About a fifth of the library was added after this comparison: most of its magnets, ordered alloys and semimetals, every crystal of over 24 atoms, and those with Pr, Nd or a noble gas.", "properties": {"work of separation": {"bar": "missed, with an error in a change of 1.18 J/m², against a bar of 0.45 and 1.44 for predicting no change", "least_change_taken_as_resolved": "1.45 J/m²"}, "contact potential": {"bar": "missed, with an error in a change of 0.41 eV, against a bar of 0.30 and 0.82 for predicting no change", "least_change_taken_as_resolved": "0.45 eV"}}}, "known_limit": "Where a line on other endings gives only their values, their warnings weren't printed. Such an ending may have a field, charge in its bands, next to no gap or rearranged atoms, as about half of those in a test of junctions did.", "warnings": ["Nothing tests whether the two crystals would react, or whether this interface could be grown. Other faces, endings or oxygen contents can give very different values."], "substrate": {"formula": "HfSi2", "space_group": "Cmcm", "lattice_lengths_A": [3.649, 14.542, 3.638], "face": "(010)", "cells_in_the_ending": 1, "outer_planes_before_relaxing": "Si₂, Hf at 2.1 Å, Si at 2.9 Å", "bare_work_function_eV": 5.43}, "film": {"formula": "TiAl", "space_group": "P4/mmm", "lattice_lengths_A": [2.806, 2.806, 4.061], "face": "(110)", "cells_in_the_ending": 1, "outer_planes_before_relaxing": "TiAl, TiAl at 2.0 Å", "bare_work_function_eV": 4.12}, "fit": "4 cells of TiAl(110) on 5 of HfSi₂(010), with [1-10] along [10-2], in 66.4 Å² and 108 atoms; the film is strained by +2.6% and +0.4% in the plane and −1.4% along its normal", "values": {"work_of_separation_J_per_m2": 3.49, "shortest_distance_across_A": 2.51, "contact_potential_eV": -1.32}, "standard_errors": {"work_of_separation_J_per_m2": 0.16, "contact_potential_eV": 0.58, "shortest_distance_across_A": 0.05}, "definitions": {"work_of_separation_J_per_m2": "The energy to part the interface into two relaxed slabs, with the film still strained.", "shortest_distance_across_A": "The shortest distance between an atom of the substrate and one of the film.", "contact_potential_eV": "The film's work function less the substrate's, on the bare faces that join.", "standard_errors": "Rough allowances for tied endings, a field in a slab or charge in r²SCAN's bands. They aren't statistical, and leave out the method's own error."}, "search": ["the learned potential PET-MAD, with D3's dispersion, relaxed 30 placings of 3 pairs of endings, and has a work of separation of 3.65 J/m² for this one", "HfSi₂ ends, before relaxing and in one cell of its face, in Si₂, Hf at 2.1 Å, Si at 2.9 Å", "TiAl ends, before relaxing and in one cell of its face, in TiAl, TiAl at 2.0 Å"], "other_endings": ["in the same DFT with HfSi₂ ending in Si, Hf at 0.8 Å, Si₂ at 2.9 Å, which ranks 0.18 J/m² behind: contact potential −0.15 eV and work of separation 3.17 J/m²", "in the same DFT with HfSi₂ ending in Hf, Si at 0.8 Å, Si at 2.3 Å, which ranks 0.46 J/m² behind: contact potential −0.03 eV and work of separation 3.04 J/m²", "another pair of endings ties with the first, in this ranking or in the potential's alone, so its values could have come first"], "bonding": "shortest distance across 2.51 Å (Ti–Si, the film's atom first); contacts within 1.17 times their covalent radii and 0.7 Å of both atoms' shortest: Ti–Si 22.6 per nm² at 2.51–3.11 Å, Al–Si 9.0 per nm² at 2.52–2.71 Å", "structure": {"cell_A": [[-7.276, 3.65, 0.0], [-3.638, -7.299, 0.0], [0.0, 0.0, 38.4]], "symbols": "Hf Si Si Hf Si Si Hf Si Si Hf Si Si Hf Si Si Hf Si Si Hf Si Si Hf Si Si Hf Si Si Hf Si Si Hf Si Si Hf Si Si Hf Si Si Hf Si Si Hf Si Si Hf Si Si Hf Si Si Hf Si Si Hf Si Si Hf Si Si Ti Al Ti Al Ti Al Ti Al Ti Al Ti Al Ti Al Ti Al Ti Al Ti Al Ti Al Ti Al Ti Al Ti Al Ti Al Ti Al Ti Al Ti Al Ti Al Ti Al Ti Al Ti Al Ti Al Ti Al", "substrate_atoms": 60, "positions_from_the_learned_potential_A": [[-4.55, -0.0, 7.19], [-6.37, -1.83, 7.39], [-4.55, -1.83, 9.18], [-6.37, -0.0, 10.02], [-6.37, -1.82, 12.1], [-4.55, -3.65, 12.1], [-4.55, -1.82, 14.2], [-6.37, -3.65, 14.92], [-4.54, -0.01, 16.48], [-6.36, -1.82, 17.22], [-6.38, -0.1, 19.28], [-4.58, -1.95, 19.31], [-8.19, -3.65, 7.19], [-6.37, 1.82, 7.39], [-4.55, 1.82, 9.18], [-10.01, -3.65, 10.02], [-6.37, 1.82, 12.1], [-4.55, 0.0, 12.1], [-4.55, 1.82, 14.2], [-6.36, 0.0, 14.92], [-8.18, -3.64, 16.48], [-6.37, 1.84, 17.22], [-9.91, -3.63, 19.26], [-4.59, 1.89, 19.34], [-0.91, -0.0, 7.19], [-2.73, -1.83, 7.39], [-8.19, 1.82, 9.18], [-2.73, -0.0, 10.02], [-2.73, -1.82, 12.1], [-8.19, 0.0, 12.1], [-0.91, -1.82, 14.2], [-2.73, -3.64, 14.93], [-0.91, -0.0, 16.47], [-2.71, -1.83, 17.29], [-2.72, 0.15, 19.31], [-8.08, 1.85, 19.4], [-4.55, -3.65, 7.19], [-6.37, -5.48, 7.39], [-4.55, -5.48, 9.18], [-6.37, -3.65, 10.02], [-6.37, -5.47, 12.1], [-0.91, 0.0, 12.1], [-4.55, -5.47, 14.2], [-2.73, -0.01, 14.92], [-4.55, -3.64, 16.49], [-6.38, -5.49, 17.21], [-6.39, -3.67, 19.38], [-4.53, -5.51, 19.24], [-8.19, -0.0, 7.19], [-2.73, -5.48, 7.39], [-8.19, -1.83, 9.18], [-2.73, -3.65, 10.02], [-2.73, -5.47, 12.1], [-8.19, -3.65, 12.1], [-8.19, -1.82, 14.2], [-10.0, -3.66, 14.92], [-8.18, 0.01, 16.46], [-10.0, -1.81, 17.16], [-2.82, -3.72, 19.31], [-8.19, -1.79, 19.28], [-6.4, -3.73, 31.2], [-7.31, -0.99, 31.21], [-4.57, -4.64, 29.26], [-5.48, -1.9, 29.31], [-6.39, -3.73, 27.33], [-3.67, -2.81, 27.33], [-4.57, -4.61, 25.4], [-5.49, -1.89, 25.39], [-6.39, -3.73, 23.44], [-3.66, -2.79, 23.46], [-4.62, -4.14, 21.32], [-5.7, -1.59, 21.54], [-4.58, -0.08, 31.2], [-5.49, 2.66, 31.21], [-2.75, -0.99, 29.26], [-3.67, 1.75, 29.31], [-4.58, -0.08, 27.33], [-1.85, 0.84, 27.33], [-2.75, -1.02, 25.42], [-3.66, 1.74, 25.39], [-4.58, -0.08, 23.49], [-1.84, 0.83, 23.5], [-2.73, -1.55, 21.12], [-3.46, 1.43, 21.56], [-10.04, -1.9, 31.2], [-3.67, -2.81, 31.21], [-8.21, -2.82, 29.26], [-9.12, -0.08, 29.31], [-10.03, -1.9, 27.33], [-7.3, -0.99, 27.33], [-8.22, -2.83, 25.41], [-9.12, -0.09, 25.37], [-10.05, -1.92, 23.43], [-7.31, -0.98, 23.49], [-8.19, -3.32, 21.28], [-8.87, -0.42, 21.48], [-8.22, 1.75, 31.2], [-1.85, 0.84, 31.21], [-6.39, 0.83, 29.26], [-7.3, 3.57, 29.31], [-8.21, 1.75, 27.33], [-5.49, 2.66, 27.33], [-6.4, 0.86, 25.41], [-0.04, -0.07, 25.38], [-0.96, -1.89, 23.4], [-5.49, 2.66, 23.5], [-6.4, 1.24, 21.37], [-3.97, -7.07, 21.39]], "relaxed_positions_A": [[-4.55, -0.0, 7.19], [-6.37, -1.83, 7.39], [-4.55, -1.83, 9.18], [-6.37, -0.0, 10.02], [-6.37, -1.82, 12.1], [-4.55, -3.65, 12.1], [-4.55, -1.82, 14.2], [-6.37, -3.65, 14.93], [-4.55, -0.01, 16.5], [-6.37, -1.81, 17.24], [-6.34, -0.09, 19.35], [-4.54, -1.92, 19.37], [-8.19, -3.65, 7.19], [-6.37, 1.82, 7.39], [-4.55, 1.82, 9.18], [-10.01, -3.65, 10.02], [-6.37, 1.82, 12.1], [-4.55, 0.0, 12.1], [-4.55, 1.82, 14.2], [-6.36, -0.0, 14.93], [-8.18, -3.66, 16.49], [-6.38, 1.83, 17.27], [-9.92, -3.62, 19.32], [-4.58, 1.89, 19.37], [-0.91, -0.0, 7.19], [-2.73, -1.83, 7.39], [-8.19, 1.82, 9.18], [-2.73, -0.0, 10.02], [-2.73, -1.82, 12.1], [-8.19, 0.0, 12.1], [-0.91, -1.82, 14.2], [-2.74, -3.64, 14.93], [-0.91, -0.01, 16.47], [-2.71, -1.84, 17.28], [-2.75, 0.07, 19.36], [-8.17, 1.81, 19.48], [-4.55, -3.65, 7.19], [-6.37, -5.48, 7.39], [-4.55, -5.48, 9.18], [-6.37, -3.65, 10.02], [-6.37, -5.47, 12.1], [-0.91, 0.0, 12.1], [-4.55, -5.47, 14.2], [-2.73, -0.0, 14.93], [-4.56, -3.65, 16.49], [-6.38, -5.5, 17.24], [-6.37, -3.66, 19.39], [-4.55, -5.55, 19.31], [-8.19, -0.0, 7.19], [-2.73, -5.48, 7.39], [-8.19, -1.83, 9.18], [-2.73, -3.65, 10.02], [-2.73, -5.47, 12.1], [-8.19, -3.65, 12.1], [-8.19, -1.82, 14.2], [-10.0, -3.66, 14.92], [-8.19, -0.0, 16.47], [-10.01, -1.83, 17.19], [-2.82, -3.7, 19.34], [-8.2, -1.77, 19.31], [-6.38, -3.71, 31.32], [-7.29, -0.97, 31.34], [-4.56, -4.62, 29.38], [-5.47, -1.88, 29.43], [-6.38, -3.71, 27.45], [-3.65, -2.8, 27.45], [-4.54, -4.58, 25.53], [-5.49, -1.87, 25.48], [-6.39, -3.71, 23.52], [-3.66, -2.8, 23.56], [-4.61, -4.06, 21.33], [-5.66, -1.52, 21.6], [-4.56, -0.06, 31.32], [-5.47, 2.68, 31.34], [-2.74, -0.97, 29.38], [-3.65, 1.76, 29.43], [-4.56, -0.06, 27.45], [-1.83, 0.85, 27.45], [-2.75, -1.02, 25.53], [-3.63, 1.76, 25.49], [-4.55, -0.05, 23.6], [-1.83, 0.85, 23.57], [-2.69, -1.39, 21.41], [-3.47, 1.43, 21.6], [-10.02, -1.88, 31.32], [-3.66, -2.8, 31.34], [-8.2, -2.8, 29.38], [-9.11, -0.06, 29.43], [-10.02, -1.88, 27.45], [-7.29, -0.97, 27.45], [-8.21, -2.83, 25.53], [-9.1, -0.08, 25.47], [-10.02, -1.89, 23.55], [-7.3, -0.96, 23.57], [-8.16, -3.32, 21.33], [-8.89, -0.4, 21.53], [-8.2, 1.76, 31.32], [-1.84, 0.85, 31.34], [-6.38, 0.85, 29.38], [-7.29, 3.59, 29.43], [-8.2, 1.76, 27.45], [-5.47, 2.68, 27.45], [-6.38, 0.9, 25.53], [-0.03, -0.04, 25.48], [-0.93, -1.87, 23.53], [-5.46, 2.69, 23.58], [-6.44, 1.27, 21.46], [-3.89, -7.01, 21.5]], "largest_force_eV_per_A": 0.049}, "run_times": ["structure search with the learned potential PET-MAD and D3 (108 atoms): 116 s on 16 vCPUs (Intel Xeon).", "r²SCAN+rVV10 relaxation of a slab in our DFT code, 7 runs (48 to 108 atoms): 35 to 194 s each on 16 vCPUs (AMD EPYC, Intel Xeon).", "r²SCAN+rVV10 single point of a slab in our DFT code, 7 runs (48 to 108 atoms): 20 to 170 s each on 16 vCPUs (AMD EPYC, Intel Xeon)."]}